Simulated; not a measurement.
{"formula": "Au6ZnBi", "space_group": "P4/mmm", "property": "electric field gradients and quadrupole couplings", "method": {"name": "r²SCAN", "program": "dft", "known_error": "These runs use's own PAW data, which differ from the ground state's."}, "notes": ["Spin–orbit coupling is left out, which can move the gradients at and beside Au and Bi. In our tests it moved some heavy elements' by next to nothing, and Bi's in Bi₂Se₃ by over half."], "values": {"sites": {"Au1": {"Vzz_1e21_V_per_m2": -10.6, "asymmetry": 0.0, "isotope": "197Au", "quadrupole_coupling_size_MHz": 140, "highest_NQR_line_MHz": 69.9}, "Au2": {"Vzz_1e21_V_per_m2": -3.04, "asymmetry": 0.0, "isotope": "197Au", "quadrupole_coupling_size_MHz": 40.3, "highest_NQR_line_MHz": 20.1}, "Au3": {"Vzz_1e21_V_per_m2": -9.28, "asymmetry": 0.29, "isotope": "197Au", "quadrupole_coupling_size_MHz": 123, "highest_NQR_line_MHz": 62.3}, "Zn": {"Vzz_1e21_V_per_m2": -0.92, "asymmetry": 0.0, "isotope": "67Zn", "quadrupole_coupling_size_MHz": 2.7, "highest_NQR_line_MHz": 0.81}, "Bi": {"Vzz_1e21_V_per_m2": 22.3, "asymmetry": 0.0, "Vzz_axis": "along c", "isotope": "209Bi", "quadrupole_coupling_size_MHz": 228, "highest_NQR_line_MHz": 38.0}}}, "structure": {"cell": {"a": 4.161, "c": 8.619}, "sites": [["Au", "1a", 0, 0, 0], ["Au", "1b", 0, 0, 0.5], ["Au", "4i", 0, 0.5, 0.2245], ["Zn", "1c", 0.5, 0.5, 0], ["Bi", "1d", 0.5, 0.5, 0.5]], "relaxed_in": "r²SCAN", "starting_structure": "a calculated one from the Alexandria database"}, "ground_state": {"method": "r²SCAN", "program": "dft", "energy_above_hull_meV_per_atom": 95, "magnetic_order": "none"}, "notes_on_the_results": {"notes": ["The gradients are for atoms at rest. Vzz is the tensor's principal value of largest size. A coupling is the size of eQVzz/h, for the isotope's tabulated quadrupole moment Q (Stone, IAEA, INDC(NDS)-0833, 2021, and for Bi arXiv:2503.19488). A site's number counts its element's sites in the structure's order.", "By Löwdin's projections in the DFT code, Bi's p orbital along the axis of Vzz holds 1.13 electrons, and the two across it 1.16 each on average. These counts move charge from anions to cations, so they compare only between sites with like neighbours, and to about 0.03 electron. In our tests an imbalance of under 0.2 electron followed the gradient poorly.", "The gradient at Au1, Au2 and Au3 is less sure than the known error says. Those of linear gold(I) were 11 to 38% too small, and those of square-planar gold(III) up to 1.9 mm/s off, most of all where the measured one is near zero.", "At Au1, Au2, Au3 and Zn, a coarser mesh of k-points may change the gradient by up to a quarter, or by 0.04 × 10²¹ V/m² where it is small."]}, "run_times": {"this_property": ["r²SCAN single point with electric field gradients (8 atoms, 2,700 k-points): 2.1 min on 4 vCPUs (Intel Xeon).", "r²SCAN single point with electric field gradients on a coarser k-mesh as a check (8 atoms, 1,210 k-points): 32 s on 4 vCPUs (Intel Xeon).", "r²SCAN single point (8 atoms, 576 k-points): 16 s on 4 vCPUs (AMD EPYC).", "Together these used 12 vCPU-minutes."]}}